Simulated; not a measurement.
{"formula": "Na5Ce3Se8", "space_group": "R-3m", "property": "magnetic ground state among collinear orders", "method": {"name": "r²SCAN+rVV10", "program": "dft", "known_error": "On compounds of Ce, Yb and the actinides in our tests, it told rightly whether a magnet has a net moment or is an antiferromagnet in 29 of 41, and gave moments to 30 of 43 that have no magnetic order. Its competing phases and elements may have used any of our builds. Put on one zero, their energies agreed within 0.13 meV per atom in nine of ten, but about one magnetic run in fifty ended in another state."}, "notes": ["The moments are spins alone, and a site's is that within a sphere whose radius is about 0.4 of its atom's shortest bond.", "The polarisation is averaged over about 0.1 eV.", "r²SCAN leaves the 4f electron of trivalent Ce at the Fermi level, which can make an insulator a metal. A partly filled 4f shell has several states in r²SCAN, and a calculation can end in one that is up to 0.1 eV per atom above the lowest.", "r²SCAN+rVV10 can give a metal moments that are too large, or that the real one lacks, and can choose the wrong order.", "The moment on Ce is the spin alone, without the orbital moment, which opposes the spin and is usually larger."], "caution": "Some of these results are doubtful; see the notes after them.", "structure": {"cell": {"a": 8.441, "c": 20.347}, "sites": [["Na", "3a", 0, 0, 0], ["Na", "3b", 0, 0, 0.5], ["Na", "9d", 0.5, 0, 0.5], ["Ce", "9e", 0.5, 0, 0], ["Se", "6c", 0, 0, 0.2533], ["Se", "18h", 0.1609, 0.8391, 0.589]], "relaxed_in": "r²SCAN+rVV10", "starting_structure": "a calculated one from the Alexandria database"}, "values": {"magnetic_order": "ferromagnetic", "kind_of_order_is_decided_in_this_method": false, "net_moment_μB_per_formula_unit": 1.0, "magnetisation_T": 0.028, "site_moments_μB": {"Ce": 0.42}, "spin_polarisation_at_fermi_level_percent": 100, "whole_band_gap_of_the_insulating_spin_eV": 1.48, "list_of_orders": [{"order": "spins opposed in none of the Ce–Ce pairs at 4.22 Å, all at 7.21 Å and none at 7.31 Å", "energy_meV_per_magnetic_atom": -0.1}, {"order": "parallel spins", "energy_meV_per_magnetic_atom": 0}, {"order": "spins opposed in 2/3 of the Ce–Ce pairs at 4.22 Å, 1/3 at 7.21 Å and 1/3 at 7.31 Å", "energy_meV_per_magnetic_atom": 1.8}, {"order": "spins opposed in 2/3 of the Ce–Ce pairs at 4.22 Å, 2/3 at 7.21 Å and 1/3 at 7.31 Å", "energy_meV_per_magnetic_atom": 1.8}]}, "ground_state": {"method": "r²SCAN+rVV10", "program": "dft", "energy_above_hull_meV_per_atom": 15}, "notes_on_the_results": {"notes": ["By their coarse meshes of k-points, the list's energies can be several meV off.", "The magnetic order is undecided, since the lowest states are too close to rank with confidence. One of them has opposed spins and no net moment, and the values are for another.", "No state is clearly lower than this one, of those found from seven collinear starts. The list's distances and energies, per Ce, are from rougher runs with fewer k-points, on the structure relaxed from parallel spins. With the full k-points, and relaxed only where that promised a gain, the best other state lies 0.1 meV per Ce lower. That is so slight that parallel spins are shown by convention. The list leaves out further states, from +1.9 up.", "It is a half-metal, with its gap in the minority spin."]}}